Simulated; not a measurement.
{"formula": "BaNiIrO6", "space_group": "P312", "property": "Bader charges", "method": {"name": "r²SCAN+U (U = 2.4 eV on Ni), with Bader's analysis of the density", "program": "our DFT code", "known_error": "In our tests on over 100 crystals, our DFT code's and VASP's mean charges of an element differed by 0.01 e in the median, and by about 0.3 e at most, in perchlorates, where our DFT code's match a calculation with all the electrons."}, "notes": ["A Bader charge is not an oxidation state: in a salt it's usually smaller, and in an alloy it also counts how the atoms share the space.", "Our own script averages the atoms' charges, and gives any maximum of the density on a bond between two like atoms of a non-metal or metalloid to those atoms.", "The values leave out spin–orbit coupling.", "The remaining notes are on the crystal's structure and ground state.", "The magnetic orders were compared without spin–orbit coupling, which is strong on Ir, and can change which is lowest.", "r²SCAN+U can choose the wrong magnetic order, or give one to a crystal that really has none."], "caution": "The crystal's structure or ground state is in some doubt; see the notes after the results.", "structure": {"cell": {"a": 5.035, "c": 5.815}, "sites": [["Ba", "1a", 0, 0, 0], ["Ni", "1d", "1/3", "2/3", 0.5], ["Ir", "1f", "2/3", "1/3", 0.5], ["O", "6l", 0.3713, -0.0082, 0.6799]], "relaxed_in": "r²SCAN+U (U = 2.4 eV on Ni)", "starting_structure": "a calculated one from the Alexandria database"}, "values": {"mean_charges_e": {"Ba": 1.71, "Ni": 1.57, "Ir": 2.26, "O": -0.92}, "mean_basin_volumes_Å3": {"Ba": 25.8, "Ni": 6.7, "Ir": 10.9, "O": 14.0}}, "ground_state": {"method": "r²SCAN+U", "program": "our DFT code", "energy_above_hull_meV_per_atom": 64, "magnetic_order": "antiferromagnetic"}, "notes_on_the_results": {"notes": ["The remaining notes are on the crystal's structure and ground state.", "In its magnetic order, a distortion shifts atoms by up to 0.01 Å, which is averaged out in the structure that is given.", "The crystal has moments on Ir, which has no U, and in our tests on such compounds the gap in r²SCAN+U was typically a third of HSE06's."]}, "run_times": {"this_property": ["Our DFT code, r²SCAN+U single point with Bader charges (36 atoms, 128 k-points, spin-polarised): 4.5 min on 16 vCPUs (AMD EPYC)."]}}